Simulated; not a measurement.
{"formula": "TiPdCu2", "space_group": "Pmmn", "property": "orbital make-up of the electronic states", "method": {"name": "r²SCAN, with Löwdin's projections of the states", "program": "our DFT code", "known_error": "In our tests on 61 crystals, our DFT code and VASP agreed within 0.05 eV on a centre and 1 point on a share nine times in ten, but another choice of orbitals often changes a share by 10 to 60% of itself, and typically moves a centre by 0.1 eV, or by 0.3 for an early metal's d and 0.7 for a metal's p."}, "notes": ["Our DFT code projects the states on free atoms' orbitals, made orthogonal by Löwdin's method, and our own script averages over energy, so counts and shares are approximate.", "A shell's centre is the mean energy of the middle 80% of its filled states, over all its element's atoms, and its marks are the means around their 10% and 90% points. Its count includes its share of the bonds, so a formally empty shell has one too.", "Energies are from the Fermi level, and states are counted down to −12 eV, or −17 for Ti 3d. A shell may have gaps between its marks, so its centre is a mean and needn't be a level. Weight in a distant band can pull a mark far out, and the centre too.", "Densities of states are of both spins, and are converged to about 5%, except beside narrow peaks and in dips. Those at the Fermi level are averaged over about 0.1 eV, so beside a steep edge they take in its tail.", "The rest of the states lies in shells that aren't named, such as most elements' outer s, or in no orbital, as between the atoms. Most metals' empty p shells aren't projected on, so their neighbours' counts and shares take in part of that weight."], "values": {"filled_shells": {"Ti 3d": {"electrons_per_atom": 2.9, "centre_eV": -2.35, "lower_mark_eV": -5.2, "upper_mark_eV": -0.3}, "Pd 4d": {"electrons_per_atom": 9.3, "centre_eV": -3.97, "lower_mark_eV": -5.4, "upper_mark_eV": -2.1}, "Cu 3d": {"electrons_per_atom": 9.7, "centre_eV": -3.22, "lower_mark_eV": -4.6, "upper_mark_eV": -2.1}}, "states_at_the_fermi_level_per_eV_per_atom": 0.59, "mean_states_per_eV_per_atom_in_ranges_from_the_fermi_level": {"−1.5 to 0 eV": 0.48, "−0.3 to 0 eV": 0.58, "0 to 0.3 eV": 0.58, "0 to 1.5 eV": 0.94}, "shares_at_the_fermi_level_percent": {"Ti 3d": 51, "Cu 3d": 12, "Pd 4d": 7, "the rest": 30}, "states_at_the_fermi_level_per_eV_per_atom_of_its_element": {"Ti 3d": 1.21, "Pd 4d": 0.16, "Cu 3d": 0.14}}, "structure": {"origin_choice": 2, "cell": {"a": 4.426, "b": 5.201, "c": 4.658}, "sites": [["Ti", "2a", 0.25, 0.25, 0.1482], ["Pd", "2b", 0.25, 0.75, 0.1552], ["Cu", "4e", 0.25, 0.5028, 0.6467]], "relaxed_in": "r²SCAN", "starting_structure": "a calculated one from the Alexandria database"}, "ground_state": {"method": "r²SCAN", "program": "our DFT code", "energy_above_hull_meV_per_atom": 33, "magnetic_order": "none"}, "notes_on_the_results": {"notes": ["Within 1.5 eV of the Fermi level the density of states, per eV and atom and averaged over about 0.1 eV, is highest (2.09) at +1.15 eV. Within 1.5 eV of the Fermi level it is lowest (0.31) at −1.10 eV."]}, "run_times": {"this_property": ["Our DFT code, r²SCAN single point with density of states (8 atoms, 448 k-points, 2,730-point k-mesh for the density of states): 17 s on 16 vCPUs (AMD EPYC)."]}}